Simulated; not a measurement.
{"material": "Ru(0001) on MgAl₂O₄(001) (spinel structure)", "family": "metal films on oxides and halides", "design": {"metal": "Ru(0001)", "substrate": "MgAl2O4(001)"}, "interface": "Ru(0001) on MgAl₂O₄(001) (spinel structure)", "metal_structure": "hcp", "model": "A clean film on a clean face, at 0 K. It is strained to a common cell with at least six of its atoms to a layer, and never to a smaller one or a multiple of that, even where the two lattices match, so it usually meets the face at many different sites. The work of adhesion is the work to part them, or twice the metal's surface energy if that is less. The contact angle follows from it by the Young–Dupré equation.", "method": "r²SCAN+rVV10 with PAW at 450 eV, in the DFT code. The learned potential PET-MAD searched for the face's reconstruction and the film's placing, and DFT relaxed the lowest that it found, with the ceramic's lower half held and the film's outer layers rigid. There is no dipole correction. Each material's crystal and surface energy, and an insulator's band edges, were calculated once beforehand, and aren't among this design's timed runs.", "check_against_measurements": {"summary": "The work of adhesion was compared with published wetting, mostly read at second hand (Harding 1970, Ogino 1973, Li 1992, Gladkikh 2015, and others). Nearly all is of liquid drops, whose works were divided by 0.78, the median ratio of the liquids' measured tensions to the calculated surface energies. On 46 pairs, changes were 0.73 J/m² off, against 0.84 for predicting none, but changes of substrate alone were no better than predicting none, and Fe, Co and Ni on silica came out about 1 J/m² too low. So the least change is supported only for a change of metal. A single contact angle, fitted to all pairs, does better, at 0.60. Pairs that reacted in the laboratory were left out, though some are allowed here, such as Ti on MgO. The angle was not scored, and the height and the barrier are unchecked. Three pairs that were found later, on Y₂O₃ and BaTiO₃, were missed by 0.4 to 0.6 J/m², and leave those figures nearly as they are. Only 16 of the listed crystals were compared, so the rest are unchecked, as are films of Sb, Bi and compounds.", "properties": {"work of adhesion": {"bar": "missed, with an error in a change of 0.73 J/m² where at most 0.45 was allowed, and 73% of signs right where 80% were needed", "least_change_taken_as_resolved": "0.8 J/m²"}}, "failed": {"a work of adhesion's change between two substrates": "an error in a change of 0.68 J/m², against a bar of 0.45 and 0.60 for predicting no change"}}, "warnings": ["This face is polar, so half of its outermost plane was moved to the slab's other side. A real one may be compensated otherwise."], "work_of_adhesion_J_per_m2": 0.94, "work_to_part_J_per_m2": 0.94, "work_to_part_before_sides_relax_J_per_m2": 1.2, "work_to_part_by_PET_MAD_J_per_m2": 0.47, "given_back_as_sides_relax_J_per_m2": {"film": 0.1, "ceramic": 0.17}, "contact_angle_degrees": 135, "metal_surface_energy_J_per_m2": 3.24, "ceramic_surface_energy_mean_of_both_faces_J_per_m2": 1.57, "first_layer_above_highest_ceramic_atom_angstrom": 2.36, "first_layer_to_nearest_ceramic_atom": {"Ru–Mg": {"least_angstrom": 2.83, "mean_angstrom": 3.49, "film_atoms": 21, "film_atoms_near_the_least": 7, "near_means_within_angstrom": 0.35}, "Ru–O": {"least_angstrom": 2.34, "mean_angstrom": 2.74, "film_atoms": 21, "film_atoms_near_the_least": 10, "near_means_within_angstrom": 0.35}, "Ru–Al": {"least_angstrom": 2.7, "mean_angstrom": 3.15, "film_atoms": 21, "film_atoms_near_the_least": 10, "near_means_within_angstrom": 0.35}}, "in_the_top_angstrom_of_a_cell_of_the_bare_face": "8 O, 3 Mg and 4 Al", "area_angstrom2": 130.2, "film_principal_strains": [0.0351, -0.0479], "angle_as_laid_between_film_shortest_in_plane_bond_and_face_shortest_repeat_degrees": 0.0, "k_mesh": [3, 2, 1], "electron_barrier_with_HSE06_edges_eV": 3.21, "ceramic_HSE06_gap_on_its_mesh_eV": 7.25, "barrier_range_over_the_middle_atoms_eV": 0.63, "barrier_definition": "The bulk's HSE06 conduction edge, lined up on the electrostatic potential at the slab's middle atoms, less the slab's r²SCAN+rVV10 Fermi level. The range is the span of those atoms' line-ups. That span is between single sites of a thin, relaxed slab, and isn't the mean's error. In 173 test designs the innermost atoms alone moved the mean by at most about 0.25 eV.", "bulk_HSE06_and_r2SCAN_edges_seconds_on_16_CPUs": 7, "structure_relaxed_by_PET_MAD": {"cell_angstrom": [[5.706, 5.706, 0.0], [-11.412, 11.412, 0.0], [0.0, 0.0, 26.16]], "elements": ["Mg", "Mg", "O", "O", "O", "O", "O", "O", "O", "O", "Al", "Al", "Al", "Al", "Al", "Al", "Al", "Al", "O", "O", "O", "O", "O", "O", "O", "O", "Mg", "Mg", "Mg", "Mg", "O", "O", "O", "O", "O", "O", "O", "O", "Al", "Al", "Al", "Al", "Al", "Al", "Al", "Al", "O", "O", "O", "O", "O", "O", "O", "O", "Mg", "Mg", "Mg", "Mg", "O", "O", "O", "O", "O", "O", "O", "O", "Al", "Al", "Al", "Al", "Al", "Al", "Al", "Al", "O", "O", "O", "O", "O", "O", "O", "O", "Mg", "Mg", "Mg", "Mg", "O", "O", "O", "O", "O", "O", "O", "O", "Al", "Al", "Al", "Al", "Al", "Al", "Al", "Al", "O", "O", "O", "O", "O", "O", "O", "O", "Mg", "Mg", "Ru", "Ru", "Ru", "Ru", "Ru", "Ru", "Ru", "Ru", "Ru", "Ru", "Ru", "Ru", "Ru", "Ru", "Ru", "Ru", "Ru", "Ru", "Ru", "Ru", "Ru", "Ru", "Ru", "Ru", "Ru", "Ru", "Ru", "Ru", "Ru", "Ru", "Ru", "Ru", "Ru", "Ru", "Ru", "Ru", "Ru", "Ru", "Ru", "Ru", "Ru", "Ru", "Ru", "Ru", "Ru", "Ru", "Ru", "Ru", "Ru", "Ru", "Ru", "Ru", "Ru", "Ru", "Ru", "Ru", "Ru", "Ru", "Ru", "Ru", "Ru", "Ru", "Ru", "Ru", "Ru", "Ru", "Ru", "Ru", "Ru", "Ru", "Ru", "Ru", "Ru", "Ru", "Ru", "Ru", "Ru", "Ru", "Ru", "Ru", "Ru", "Ru", "Ru", "Ru"], "positions_angstrom": [[-1.418, 1.421, 5.718], [-7.124, 7.127, 5.718], [-0.004, 11.315, 5.502], [-5.71, 17.021, 5.502], [0.004, 5.427, 5.536], [-5.702, 11.133, 5.536], [-0.007, 8.838, 5.535], [-5.713, 14.544, 5.535], [0.0, 2.95, 5.5], [-5.706, 8.656, 5.5], [-7.097, 15.674, 5.802], [-1.391, 9.968, 5.802], [-1.378, 4.291, 5.783], [-7.084, 9.997, 5.783], [1.39, 4.299, 5.802], [-4.316, 10.005, 5.802], [1.378, 9.973, 5.784], [-4.329, 15.679, 5.784], [2.936, 5.534, 5.738], [-2.77, 11.24, 5.738], [-2.94, 5.535, 5.719], [-8.646, 11.241, 5.719], [2.767, 3.025, 5.738], [-2.94, 8.731, 5.738], [-2.769, 3.024, 5.719], [-8.475, 8.73, 5.719], [-0.001, 7.133, 6.464], [-5.707, 12.839, 6.464], [1.419, 1.432, 5.716], [-4.287, 7.138, 5.716], [1.6, 4.295, 7.634], [-4.106, 10.001, 7.634], [-4.114, 4.265, 7.608], [-9.82, 9.971, 7.608], [4.105, 4.264, 7.634], [-1.601, 9.97, 7.634], [-1.593, 4.294, 7.608], [-7.299, 10.0, 7.608], [-8.536, 14.266, 7.757], [-2.83, 8.56, 7.757], [2.826, 8.565, 7.715], [-2.88, 14.271, 7.715], [-2.826, 5.7, 7.714], [-8.533, 11.407, 7.714], [2.828, 5.705, 7.757], [-2.878, 11.411, 7.757], [-1.541, 7.128, 7.762], [-7.247, 12.835, 7.762], [4.064, 7.136, 7.731], [-1.642, 12.842, 7.731], [-4.065, 7.128, 7.731], [-9.771, 12.834, 7.731], [1.539, 7.137, 7.762], [-4.167, 12.843, 7.762], [-0.0, 9.986, 8.686], [-5.706, 15.692, 8.686], [-0.0, 4.28, 8.686], [-5.706, 9.986, 8.686], [-2.848, 8.337, 9.655], [-8.553, 14.065, 9.631], [2.842, 8.452, 9.623], [-2.857, 14.138, 9.575], [-2.842, 5.816, 9.62], [-8.557, 11.538, 9.58], [2.846, 5.931, 9.659], [-2.86, 11.611, 9.624], [-9.985, 12.82, 9.61], [-4.295, 7.115, 9.613], [1.42, 7.167, 9.655], [-4.3, 12.852, 9.626], [-1.421, 7.104, 9.658], [-7.113, 12.821, 9.628], [-1.41, 1.445, 9.621], [-7.133, 7.152, 9.601], [-0.031, 2.702, 9.806], [-5.723, 8.395, 9.762], [0.01, 8.395, 9.839], [-5.684, 14.11, 9.773], [-0.006, 5.872, 9.841], [-5.734, 11.565, 9.771], [0.02, 0.16, 9.777], [-5.676, 5.86, 9.792], [2.902, 5.708, 11.694], [-2.894, 11.426, 11.64], [-2.859, 4.284, 10.897], [-8.552, 9.98, 10.758], [-1.29, 7.206, 11.698], [-6.98, 12.899, 11.558], [-1.253, 1.325, 11.62], [-7.016, 7.087, 11.539], [1.309, 1.476, 11.555], [-4.455, 7.239, 11.61], [1.285, 7.074, 11.708], [-4.429, 12.766, 11.545], [0.025, 5.703, 11.716], [-5.788, 11.417, 11.654], [-5.611, 17.08, 11.658], [-0.014, 11.427, 11.673], [-0.024, 8.573, 11.716], [-5.619, 14.251, 11.651], [-0.004, 2.837, 11.692], [-5.79, 8.59, 11.637], [1.414, 4.285, 11.864], [-4.478, 10.029, 11.878], [1.121, 9.988, 11.887], [-4.44, 15.648, 11.821], [-1.421, 9.992, 11.842], [-6.926, 15.646, 11.876], [-1.134, 4.3, 11.889], [-6.952, 10.003, 11.808], [-2.9, 8.563, 11.687], [2.894, 2.841, 11.648], [9.74, 12.093, 14.278], [5.912, 8.222, 14.407], [3.196, 8.784, 14.351], [7.702, 10.097, 14.177], [4.986, 10.626, 14.229], [2.396, 11.25, 14.354], [-0.331, 11.837, 14.39], [7.0, 12.608, 14.161], [4.297, 13.123, 14.168], [1.522, 13.633, 14.254], [-1.176, 14.237, 14.325], [-3.933, 14.79, 14.224], [6.285, 15.119, 14.249], [3.588, 15.634, 14.195], [0.862, 16.116, 14.177], [-1.974, 16.669, 14.274], [-4.687, 17.242, 14.341], [2.706, 18.096, 14.347], [-0.049, 18.583, 14.272], [-2.791, 19.085, 14.364], [-0.966, 21.026, 14.156], [5.509, 6.749, 16.422], [7.434, 8.686, 16.396], [4.692, 9.216, 16.417], [9.293, 10.567, 16.3], [6.582, 11.124, 16.286], [3.918, 11.686, 16.341], [1.178, 12.217, 16.412], [8.479, 12.998, 16.362], [5.806, 13.572, 16.278], [3.087, 14.118, 16.291], [0.382, 14.67, 16.342], [-2.399, 15.201, 16.381], [1.999, 9.758, 16.414], [4.981, 15.998, 16.369], [2.281, 16.546, 16.327], [-0.441, 17.079, 16.336], [-3.158, 17.627, 16.415], [-1.547, 12.764, 16.422], [1.421, 19.003, 16.355], [-1.26, 19.546, 16.342], [-5.107, 15.726, 16.334], [9.705, 12.051, 18.532], [5.901, 8.247, 18.532], [3.184, 8.79, 18.532], [7.803, 10.149, 18.532], [5.086, 10.692, 18.532], [2.369, 11.236, 18.532], [-0.348, 11.779, 18.532], [6.988, 12.594, 18.532], [4.271, 13.138, 18.532], [1.554, 13.681, 18.532], [-1.164, 14.224, 18.532], [-3.881, 14.768, 18.532], [6.173, 15.04, 18.532], [3.456, 15.583, 18.532], [0.738, 16.126, 18.532], [-1.979, 16.67, 18.532], [-4.696, 17.213, 18.532], [2.64, 18.028, 18.532], [-0.077, 18.572, 18.532], [-2.794, 19.115, 18.532], [-0.892, 21.017, 18.532], [5.539, 6.797, 20.66], [7.441, 8.7, 20.66], [4.724, 9.243, 20.66], [9.343, 10.602, 20.66], [6.626, 11.145, 20.66], [3.908, 11.688, 20.66], [1.191, 12.232, 20.66], [8.528, 13.047, 20.66], [5.81, 13.59, 20.66], [3.093, 14.134, 20.66], [0.376, 14.677, 20.66], [-2.341, 15.221, 20.66], [2.006, 9.786, 20.66], [4.995, 16.036, 20.66], [2.278, 16.579, 20.66], [-0.439, 17.123, 20.66], [-3.156, 17.666, 20.66], [-1.526, 12.775, 20.66], [1.463, 19.025, 20.66], [-1.254, 19.568, 20.66], [-5.058, 15.764, 20.66]]}, "structure_relaxed_by_DFT": {"cell_angstrom": [[5.706, 5.706, 0.0], [-11.412, 11.412, 0.0], [0.0, 0.0, 26.16]], "elements": ["Mg", "Mg", "O", "O", "O", "O", "O", "O", "O", "O", "Al", "Al", "Al", "Al", "Al", "Al", "Al", "Al", "O", "O", "O", "O", "O", "O", "O", "O", "Mg", "Mg", "Mg", "Mg", "O", "O", "O", "O", "O", "O", "O", "O", "Al", "Al", "Al", "Al", "Al", "Al", "Al", "Al", "O", "O", "O", "O", "O", "O", "O", "O", "Mg", "Mg", "Mg", "Mg", "O", "O", "O", "O", "O", "O", "O", "O", "Al", "Al", "Al", "Al", "Al", "Al", "Al", "Al", "O", "O", "O", "O", "O", "O", "O", "O", "Mg", "Mg", "Mg", "Mg", "O", "O", "O", "O", "O", "O", "O", "O", "Al", "Al", "Al", "Al", "Al", "Al", "Al", "Al", "O", "O", "O", "O", "O", "O", "O", "O", "Mg", "Mg", "Ru", "Ru", "Ru", "Ru", "Ru", "Ru", "Ru", "Ru", "Ru", "Ru", "Ru", "Ru", "Ru", "Ru", "Ru", "Ru", "Ru", "Ru", "Ru", "Ru", "Ru", "Ru", "Ru", "Ru", "Ru", "Ru", "Ru", "Ru", "Ru", "Ru", "Ru", "Ru", "Ru", "Ru", "Ru", "Ru", "Ru", "Ru", "Ru", "Ru", "Ru", "Ru", "Ru", "Ru", "Ru", "Ru", "Ru", "Ru", "Ru", "Ru", "Ru", "Ru", "Ru", "Ru", "Ru", "Ru", "Ru", "Ru", "Ru", "Ru", "Ru", "Ru", "Ru", "Ru", "Ru", "Ru", "Ru", "Ru", "Ru", "Ru", "Ru", "Ru", "Ru", "Ru", "Ru", "Ru", "Ru", "Ru", "Ru", "Ru", "Ru", "Ru", "Ru", "Ru"], "positions_angstrom": [[-1.418, 1.421, 5.718], [-7.124, 7.127, 5.718], [-0.004, 11.315, 5.502], [-5.71, 17.021, 5.502], [0.004, 5.427, 5.536], [-5.702, 11.133, 5.536], [-0.007, 8.838, 5.535], [-5.713, 14.544, 5.535], [0.0, 2.95, 5.5], [-5.706, 8.656, 5.5], [-7.097, 15.674, 5.802], [-1.391, 9.968, 5.802], [-1.378, 4.291, 5.783], [-7.084, 9.997, 5.783], [1.39, 4.299, 5.802], [-4.316, 10.005, 5.802], [1.378, 9.973, 5.784], [-4.329, 15.679, 5.784], [2.936, 5.534, 5.738], [-2.77, 11.24, 5.738], [-2.94, 5.535, 5.719], [-8.646, 11.241, 5.719], [2.767, 3.025, 5.738], [-2.94, 8.731, 5.738], [-2.769, 3.024, 5.719], [-8.475, 8.73, 5.719], [-0.001, 7.133, 6.464], [-5.707, 12.839, 6.464], [1.419, 1.432, 5.716], [-4.287, 7.138, 5.716], [1.6, 4.295, 7.634], [-4.106, 10.001, 7.634], [-4.114, 4.265, 7.608], [-9.82, 9.971, 7.608], [4.105, 4.264, 7.634], [-1.601, 9.97, 7.634], [-1.593, 4.294, 7.608], [-7.299, 10.0, 7.608], [-8.536, 14.266, 7.757], [-2.83, 8.56, 7.757], [2.826, 8.565, 7.715], [-2.88, 14.271, 7.715], [-2.826, 5.7, 7.714], [-8.533, 11.407, 7.714], [2.828, 5.705, 7.757], [-2.878, 11.411, 7.757], [-1.541, 7.128, 7.762], [-7.247, 12.835, 7.762], [4.064, 7.136, 7.731], [-1.642, 12.842, 7.731], [-4.065, 7.128, 7.731], [-9.771, 12.834, 7.731], [1.539, 7.137, 7.762], [-4.167, 12.843, 7.762], [0.0, 9.986, 8.686], [-5.706, 15.692, 8.686], [0.0, 4.28, 8.686], [-5.706, 9.986, 8.686], [-2.847, 8.341, 9.642], [-8.552, 14.062, 9.624], [2.84, 8.448, 9.615], [-2.856, 14.142, 9.579], [-2.842, 5.819, 9.614], [-8.555, 11.533, 9.582], [2.843, 5.927, 9.644], [-2.86, 11.612, 9.619], [-9.99, 12.819, 9.612], [-4.294, 7.114, 9.616], [1.419, 7.164, 9.654], [-4.294, 12.855, 9.633], [-1.422, 7.104, 9.654], [-7.117, 12.819, 9.635], [-1.414, 1.446, 9.62], [-7.128, 7.15, 9.607], [-0.036, 2.701, 9.796], [-5.721, 8.399, 9.756], [0.007, 8.395, 9.815], [-5.68, 14.11, 9.771], [-0.01, 5.874, 9.816], [-5.735, 11.563, 9.77], [0.017, 0.159, 9.761], [-5.67, 5.859, 9.791], [2.891, 5.7, 11.654], [-2.875, 11.423, 11.622], [-2.857, 4.283, 10.874], [-8.554, 9.982, 10.785], [-1.288, 7.205, 11.672], [-6.982, 12.899, 11.562], [-1.273, 1.32, 11.604], [-7.011, 7.088, 11.528], [1.302, 1.47, 11.54], [-4.436, 7.242, 11.602], [1.279, 7.074, 11.674], [-4.423, 12.766, 11.551], [0.018, 5.695, 11.671], [-5.776, 11.414, 11.632], [-5.633, 17.089, 11.626], [0.004, 11.43, 11.682], [-0.02, 8.575, 11.67], [-5.631, 14.256, 11.634], [-0.014, 2.835, 11.689], [-5.781, 8.58, 11.621], [1.402, 4.301, 11.838], [-4.469, 10.025, 11.861], [1.136, 9.972, 11.878], [-4.452, 15.66, 11.851], [-1.411, 9.977, 11.838], [-6.94, 15.654, 11.844], [-1.147, 4.306, 11.881], [-6.949, 9.998, 11.852], [-2.892, 8.567, 11.652], [2.876, 2.843, 11.628], [9.764, 12.097, 14.242], [5.939, 8.229, 14.357], [3.207, 8.78, 14.296], [7.718, 10.112, 14.156], [5.01, 10.628, 14.197], [2.389, 11.251, 14.301], [-0.331, 11.818, 14.337], [6.984, 12.611, 14.151], [4.293, 13.126, 14.163], [1.5, 13.635, 14.228], [-1.176, 14.222, 14.272], [-3.946, 14.793, 14.19], [6.272, 15.125, 14.207], [3.57, 15.633, 14.171], [0.86, 16.126, 14.162], [-1.952, 16.665, 14.238], [-4.687, 17.236, 14.292], [2.688, 18.095, 14.302], [-0.051, 18.592, 14.257], [-2.783, 19.096, 14.32], [-0.964, 21.022, 14.144], [5.51, 6.755, 16.344], [7.44, 8.684, 16.345], [4.694, 9.211, 16.351], [9.3, 10.578, 16.273], [6.582, 11.128, 16.257], [3.912, 11.682, 16.286], [1.166, 12.21, 16.34], [8.474, 13.005, 16.287], [5.794, 13.572, 16.249], [3.079, 14.114, 16.265], [0.364, 14.664, 16.301], [-2.394, 15.204, 16.33], [2.002, 9.765, 16.333], [4.973, 16.006, 16.314], [2.275, 16.555, 16.271], [-0.447, 17.088, 16.288], [-3.167, 17.63, 16.345], [-1.55, 12.765, 16.349], [1.421, 19.009, 16.304], [-1.262, 19.547, 16.301], [-5.104, 15.732, 16.299], [9.707, 12.05, 18.445], [5.903, 8.246, 18.445], [3.186, 8.789, 18.445], [7.805, 10.148, 18.445], [5.088, 10.691, 18.445], [2.371, 11.235, 18.445], [-0.346, 11.778, 18.445], [6.99, 12.593, 18.445], [4.273, 13.137, 18.445], [1.556, 13.68, 18.445], [-1.161, 14.224, 18.445], [-3.879, 14.767, 18.445], [6.175, 15.039, 18.445], [3.458, 15.582, 18.445], [0.741, 16.126, 18.445], [-1.977, 16.669, 18.445], [-4.694, 17.213, 18.445], [2.643, 18.028, 18.445], [-0.074, 18.571, 18.445], [-2.792, 19.115, 18.445], [-0.89, 21.017, 18.445], [5.541, 6.797, 20.573], [7.443, 8.699, 20.573], [4.726, 9.242, 20.573], [9.345, 10.601, 20.573], [6.628, 11.144, 20.573], [3.911, 11.688, 20.573], [1.193, 12.231, 20.573], [8.53, 13.046, 20.573], [5.813, 13.59, 20.573], [3.096, 14.133, 20.573], [0.378, 14.677, 20.573], [-2.339, 15.22, 20.573], [2.009, 9.786, 20.573], [4.998, 16.035, 20.573], [2.28, 16.579, 20.573], [-0.437, 17.122, 20.573], [-3.154, 17.665, 20.573], [-1.524, 12.774, 20.573], [1.465, 19.024, 20.573], [-1.252, 19.568, 20.573], [-5.056, 15.763, 20.573]]}, "run_times": ["search of a film's placings with PET-MAD (196 atoms): 222 s on 16 vCPUs (AMD EPYC).", "r²SCAN+rVV10 relaxation of a slab, 5 runs (84 to 196 atoms): 47 to 540 s each on 16 vCPUs (AMD EPYC).", "r²SCAN+rVV10 levels of a slab (196 atoms): 169 s on 16 vCPUs (AMD EPYC)."]}